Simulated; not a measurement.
{"material": "amorphous Si₀.₉Ge₀.₁O₂ on 4H-SiC", "family": "amorphous insulators on GaN and silicon carbide", "design": {"channel": "4H-SiC", "host": "Si", "guest": "Ge", "share": 0.1, "nitrogen": 0}, "what": "one cell of amorphous Si₀.₉Ge₀.₁O₂", "formula": "Ge4O78Si35", "method": "Quenched from the melt with the learned potential PET-MAD, which also gave the vibrations, and relaxed with its cell in r²SCAN (our DFT code). The gap with vibrations is from one snapshot, so its difference from the gap at rest is noisy. A gap is at Γ. It passes over one filled level for every 20 anions, and up to as many empty ones that are spread over fewer than ten atoms. The optical permittivity is from r²SCAN in VASP.", "check_against_measurements": {"summary": "Barriers for holes were compared with 18 photoemission values from three groups, mostly of simple oxides on GaN. A change of insulator within one group's values was 0.63 eV off, against 1.03 eV for predicting no change, but among the metal oxides alone it was hardly better than predicting no change. Barriers for electrons failed the same check (1.6 eV off, no better than no change), and oxynitrides, the interface's own dipole and the other properties are unchecked.", "properties": {"barrier for holes": {"bar": "missed, with an error in a change of 0.63 eV, where 0.5 was allowed and predicting no change gives 1.03", "least_change_taken_as_resolved": "0.65 eV"}}, "failed": {"barrier for electrons": "an error in a change of 1.63 eV, against a bar of 0.50 and 1.60 for predicting no change"}}, "known_limit": "Against 12 measured cases on GaN and SiC, ten of this method's conduction edges were within about 0.8 eV, as often high as low. MgO's was about 3 eV too low, and that of an oxide of Al and Ti 1.5 eV too high. So a change in the barrier for electrons between insulators was no better than predicting none.", "caveats": ["By our own rule, a cell is partly crystallised if its cations' strongest Bragg peak is over half a perfect crystal's. Glassy ones have 0.15 to 0.4 of it, and some lie between.", "The hybrid's gaps of these glasses can miss those of real films by about 2 eV either way. Silica's is 9.9 eV against a measured 8.9 (Afanas'ev and Stesmans, 2000), and MgO's barriers on GaN are 2.3 eV for holes and 0.1 for electrons, against a measured 1.2 and 2.8 (Supardan and colleagues, 2019)."], "quench_ps": 13.8, "partly_crystallised": false, "density_g_cm3": 2.369, "optical_permittivity_zz": 2.168, "gap_ev": {"r2scan": 4.912, "hse06": 6.119, "dielectric_dependent_pbe0": 9.171, "dielectric_dependent_pbe0_with_vibrations": 9.125}, "cations": {"Ge": {"anions_around": 4.25, "median_bond_angstrom": 1.758}, "Si": {"anions_around": 4.0, "median_bond_angstrom": 1.621}}, "largest_force_left_ev_angstrom": 0.046, "structure_from_learned_potential": {"lattice_angstrom": [[12.173, 0.0, 0.0], [0.0, 12.173, 0.0], [0.0, 0.0, 12.173]], "sites_fractional": [["O", 0.8772, 0.8517, 0.7006], ["O", 0.0155, 0.2947, 0.0041], ["O", 0.4581, 0.7642, 0.7283], ["O", 0.3522, 0.1185, 0.7644], ["Si", 0.1655, 0.8264, 0.8807], ["Si", 0.6186, 0.0505, 0.8137], ["Si", 0.626, 0.4688, 0.6874], ["Si", 0.6618, 0.4489, 0.2417], ["O", 0.7878, 0.1916, 0.335], ["O", 0.9142, 0.6419, 0.7787], ["O", 0.1386, 0.0816, 0.7625], ["Si", 0.4401, 0.1903, 0.0309], ["O", 0.5186, 0.8879, 0.5637], ["O", 0.7273, 0.7854, 0.0795], ["Si", 0.7561, 0.4034, 0.0089], ["Si", 0.6317, 0.0359, 0.0651], ["Si", 0.4443, 0.6348, 0.7045], ["O", 0.0789, 0.7217, 0.4001], ["O", 0.0046, 0.7332, 0.5961], ["Si", 0.884, 0.0138, 0.1415], ["O", 0.8941, 0.8356, 0.4282], ["Si", 0.7418, 0.1309, 0.4461], ["O", 0.622, 0.0047, 0.9377], ["Si", 0.319, 0.522, 0.2421], ["O", 0.5843, 0.9387, 0.143], ["O", 0.299, 0.5145, 0.1112], ["Si", 0.8581, 0.3058, 0.3246], ["O", 0.3937, 0.2555, 0.1393], ["O", 0.4079, 0.6101, 0.2779], ["O", 0.6804, 0.4324, 0.5723], ["O", 0.1653, 0.1431, 0.962], ["O", 0.5604, 0.1463, 0.0795], ["O", 0.7891, 0.8648, 0.8906], ["Si", 0.8097, 0.4744, 0.5927], ["O", 0.2215, 0.7619, 0.6001], ["O", 0.0903, 0.9099, 0.4926], ["O", 0.2167, 0.3463, 0.993], ["O", 0.5544, 0.3789, 0.7506], ["O", 0.8147, 0.174, 0.5484], ["Si", 0.4884, 0.1279, 0.4378], ["Si", 0.7857, 0.7583, 0.9667], ["Si", 0.5694, 0.2991, 0.8577], ["O", 0.0849, 0.4885, 0.0975], ["Si", 0.8148, 0.9137, 0.3555], ["O", 0.3682, 0.6103, 0.5964], ["O", 0.1981, 0.5782, 0.2854], ["O", 0.5573, 0.7342, 0.1877], ["O", 0.7249, 0.8432, 0.2856], ["Si", 0.1108, 0.5952, 0.3973], ["O", 0.6145, 0.1597, 0.4646], ["Si", 0.2025, 0.4698, 0.031], ["Si", 0.4379, 0.3062, 0.2535], ["O", 0.6187, 0.5625, 0.3], ["O", 0.911, 0.7195, 0.9936], ["O", 0.9512, 0.123, 0.1119], ["O", 0.3478, 0.4025, 0.2898], ["O", 0.441, 0.2151, 0.3488], ["O", 0.1881, 0.5837, 0.7144], ["Si", 0.7677, 0.89, 0.7617], ["Ge", 0.0594, 0.5803, 0.1991], ["O", 0.9438, 0.9075, 0.0876], ["Si", 0.1257, 0.2648, 0.9356], ["O", 0.5577, 0.365, 0.2405], ["Si", 0.5401, 0.8617, 0.6903], ["O", 0.7355, 0.0186, 0.7545], ["O", 0.2381, 0.9338, 0.8813], ["O", 0.1143, 0.8053, 0.0031], ["O", 0.2559, 0.7328, 0.8587], ["Si", 0.0098, 0.8023, 0.4825], ["O", 0.9325, 0.3127, 0.4356], ["O", 0.761, 0.0394, 0.0987], ["O", 0.8876, 0.9859, 0.2712], ["Si", 0.2549, 0.6061, 0.8279], ["Si", 0.8168, 0.5724, 0.8395], ["O", 0.8403, 0.4807, 0.9346], ["O", 0.8778, 0.3677, 0.6337], ["Ge", 0.2279, 0.8857, 0.5277], ["O", 0.5621, 0.5825, 0.6814], ["O", 0.4211, 0.1413, 0.5514], ["O", 0.1775, 0.5587, 0.5029], ["O", 0.8616, 0.5695, 0.5303], ["O", 0.9416, 0.3073, 0.2199], ["Si", 0.649, 0.8283, 0.1763], ["Si", 0.9324, 0.2533, 0.0974], ["Si", 0.9659, 0.7542, 0.7212], ["Ge", 0.2571, 0.0751, 0.87], ["Si", 0.1205, 0.197, 0.7024], ["Si", 0.5293, 0.6615, 0.294], ["O", 0.4839, 0.0049, 0.3808], ["O", 0.5245, 0.9773, 0.7541], ["O", 0.3198, 0.8526, 0.4208], ["O", 0.0115, 0.5341, 0.3272], ["Si", 0.3196, 0.1162, 0.6349], ["O", 0.022, 0.7137, 0.1732], ["O", 0.7043, 0.4687, 0.1146], ["Si", 0.9992, 0.7904, 0.0631], ["O", 0.3691, 0.0944, 0.9774], ["O", 0.193, 0.5425, 0.9232], ["O", 0.3832, 0.5745, 0.8074], ["O", 0.0637, 0.8047, 0.7957], ["O", 0.813, 0.292, 0.0531], ["Ge", 0.4621, 0.8732, 0.4354], ["O", 0.7321, 0.6577, 0.8973], ["O", 0.2825, 0.991, 0.6018], ["O", 0.7521, 0.9985, 0.4355], ["O", 0.2257, 0.2108, 0.6178], ["Si", 0.2364, 0.631, 0.6002], ["O", 0.7528, 0.5071, 0.7368], ["O", 0.5249, 0.749, 0.3947], ["Si", 0.9133, 0.263, 0.5601], ["O", 0.0153, 0.2076, 0.621], ["O", 0.4656, 0.2853, 0.9375], ["O", 0.114, 0.2892, 0.8037], ["O", 0.6652, 0.82, 0.7128], ["O", 0.7666, 0.4028, 0.3101], ["O", 0.6629, 0.3641, 0.9252], ["O", 0.6066, 0.1813, 0.8097]]}, "structure_after_r2scan": {"lattice_angstrom": [[12.032, -0.243, -0.188], [-0.243, 12.179, 0.059], [-0.188, 0.059, 12.067]], "sites_fractional": [["O", 0.8685, 0.8639, 0.7002], ["O", 0.0348, 0.2982, 0.0082], ["O", 0.4456, 0.761, 0.6799], ["O", 0.3542, 0.1072, 0.7612], ["Si", 0.1615, 0.8382, 0.8921], ["Si", 0.6096, 0.0474, 0.8102], ["Si", 0.6223, 0.4755, 0.6713], ["Si", 0.6721, 0.4551, 0.2347], ["O", 0.7785, 0.1968, 0.3315], ["O", 0.9176, 0.657, 0.7827], ["O", 0.1377, 0.085, 0.7788], ["Si", 0.4569, 0.1943, 0.0282], ["O", 0.545, 0.9067, 0.5557], ["O", 0.6929, 0.7779, 0.0626], ["Si", 0.7682, 0.4014, 0.002], ["Si", 0.6386, 0.0392, 0.063], ["Si", 0.4279, 0.6291, 0.685], ["O", 0.0106, 0.6916, 0.4084], ["O", 0.9935, 0.749, 0.6014], ["Si", 0.8956, 0.0108, 0.1406], ["O", 0.8797, 0.8522, 0.4378], ["Si", 0.7321, 0.1285, 0.4386], ["O", 0.6189, 0.0057, 0.936], ["Si", 0.3266, 0.5206, 0.257], ["O", 0.5819, 0.9452, 0.1415], ["O", 0.3206, 0.528, 0.1225], ["Si", 0.8611, 0.306, 0.3221], ["O", 0.4062, 0.2576, 0.1315], ["O", 0.4288, 0.5909, 0.3114], ["O", 0.6826, 0.4468, 0.5561], ["O", 0.2026, 0.1741, 0.9671], ["O", 0.5814, 0.1562, 0.0767], ["O", 0.7963, 0.8615, 0.8953], ["Si", 0.8133, 0.4631, 0.597], ["O", 0.2088, 0.7449, 0.5884], ["O", 0.0992, 0.8891, 0.4586], ["O", 0.2277, 0.3839, 0.9796], ["O", 0.5616, 0.3779, 0.7364], ["O", 0.8143, 0.1583, 0.5439], ["Si", 0.4826, 0.1224, 0.4318], ["Si", 0.7777, 0.7533, 0.9703], ["Si", 0.576, 0.297, 0.8456], ["O", 0.1003, 0.4992, 0.1137], ["Si", 0.8085, 0.9198, 0.3473], ["O", 0.3371, 0.5821, 0.5923], ["O", 0.2154, 0.576, 0.301], ["O", 0.5377, 0.7411, 0.1941], ["O", 0.7309, 0.8396, 0.2675], ["Si", 0.0056, 0.5657, 0.4505], ["O", 0.6089, 0.1597, 0.469], ["Si", 0.2138, 0.4967, 0.0422], ["Si", 0.441, 0.3088, 0.251], ["O", 0.643, 0.5753, 0.2858], ["O", 0.8955, 0.7127, 0.0205], ["O", 0.9633, 0.1211, 0.1048], ["O", 0.347, 0.393, 0.2881], ["O", 0.4417, 0.212, 0.3423], ["O", 0.1739, 0.5895, 0.7313], ["Si", 0.7622, 0.8916, 0.7681], ["Ge", 0.0848, 0.5784, 0.2314], ["O", 0.9546, 0.9007, 0.1014], ["Si", 0.1447, 0.2851, 0.935], ["O", 0.5621, 0.3747, 0.244], ["Si", 0.5387, 0.86, 0.6799], ["O", 0.7277, 0.0177, 0.7556], ["O", 0.2235, 0.9505, 0.9233], ["O", 0.1072, 0.7881, 0.0043], ["O", 0.2566, 0.7626, 0.8447], ["Si", 0.9957, 0.8022, 0.4776], ["O", 0.9302, 0.3122, 0.4418], ["O", 0.7707, 0.0308, 0.092], ["O", 0.8919, 0.9957, 0.274], ["Si", 0.2551, 0.6317, 0.8341], ["Si", 0.8223, 0.5791, 0.8378], ["O", 0.8509, 0.4843, 0.9274], ["O", 0.8659, 0.3521, 0.639], ["Ge", 0.2319, 0.8677, 0.5181], ["O", 0.5481, 0.5792, 0.6631], ["O", 0.4098, 0.1254, 0.542], ["O", 0.1165, 0.5441, 0.5264], ["O", 0.8931, 0.5381, 0.5228], ["O", 0.9486, 0.297, 0.2235], ["Si", 0.6366, 0.8291, 0.1676], ["Si", 0.9472, 0.2521, 0.096], ["Si", 0.9623, 0.7753, 0.7259], ["Ge", 0.2664, 0.0812, 0.8789], ["Si", 0.1235, 0.1955, 0.7085], ["Si", 0.5424, 0.6612, 0.3012], ["O", 0.4807, 0.0028, 0.3693], ["O", 0.5145, 0.9662, 0.7532], ["O", 0.3354, 0.8366, 0.4265], ["O", 0.0021, 0.5067, 0.3296], ["Si", 0.3133, 0.1016, 0.6318], ["O", 0.0367, 0.707, 0.1901], ["O", 0.7123, 0.4636, 0.1048], ["Si", 0.0013, 0.7789, 0.0809], ["O", 0.3916, 0.0908, 0.9747], ["O", 0.2059, 0.5874, 0.9468], ["O", 0.3809, 0.5961, 0.806], ["O", 0.0598, 0.8322, 0.7995], ["O", 0.8287, 0.2933, 0.046], ["Ge", 0.4781, 0.8714, 0.4316], ["O", 0.7295, 0.6527, 0.8905], ["O", 0.2663, 0.9758, 0.6046], ["O", 0.7301, 0.9988, 0.4133], ["O", 0.2227, 0.198, 0.6172], ["Si", 0.2063, 0.6138, 0.6034], ["O", 0.7599, 0.5171, 0.7211], ["O", 0.5494, 0.7506, 0.4028], ["Si", 0.9104, 0.2525, 0.5626], ["O", 0.0126, 0.2036, 0.6289], ["O", 0.4757, 0.2883, 0.9296], ["O", 0.1234, 0.296, 0.8001], ["O", 0.6571, 0.8137, 0.7241], ["O", 0.7779, 0.408, 0.3054], ["O", 0.6788, 0.3588, 0.9096], ["O", 0.6007, 0.1781, 0.7972]]}, "run_times": ["r²SCAN and HSE06 on the channel's crystal in our DFT code (8 atoms): 8 s on 16 vCPUs (Intel Xeon).", "melt, quench and vibrations of the glass with PET-MAD, 6 runs (117 atoms): 914 to 1,904 s each on 4 vCPUs (AMD EPYC, Intel Xeon).", "r²SCAN relaxation of the glass in our DFT code, 6 runs (117 atoms): 102 to 720 s each on 16 vCPUs (AMD EPYC, Intel Xeon).", "levels of the glass in our DFT code, once with HSE06 and twice with dielectric-dependent PBE0, 6 runs (117 atoms): 226 to 558 s each on 16 vCPUs (AMD EPYC, Intel Xeon).", "melt and quench of the insulator on the channel with PET-MAD, 10 runs (288 atoms): 1,011 to 1,777 s each on 16 vCPUs (AMD EPYC).", "r²SCAN relaxation of the stack in our DFT code, 10 runs (384 atoms): 192 to 573 s each on 16 vCPUs (Intel Xeon)."]}